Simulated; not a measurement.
{"formula": "BaSr8", "space_group": "I4/mmm", "property": "magnetic moments under pressure", "method": {"name": "r²SCAN, from cells of slightly less and more volume with the shape and atoms relaxed, at 0 K", "program": "dft", "known_error": "In our tests of r²SCAN on three strongly magnetic metals, the net moment's fall with pressure was within 12% of the measured one in two of them, but three times too small in YFe₂, and in 29 crystals whose d ln m/d ln V was 1 or more, another meta-GGA found no magnetic order in half, and typically differed by a factor of two in the rest."}, "caution": "Some of these results are doubtful; see the notes after them.", "values": {"log_moment_slope_with_log_volume": null, "hydrostatic_bulk_modulus_GPa": 11.6}, "structure": {"cell": {"a": 13.068, "c": 6.161}, "sites": [["Ba", "2a", 0, 0, 0], ["Sr", "8h", 0.3312, 0.3312, 0], ["Sr", "8i", 0.3354, 0, 0]], "relaxed_in": "r²SCAN", "starting_structure": "a calculated one from the Alexandria database"}, "ground_state": {"method": "r²SCAN", "program": "dft", "energy_above_hull_meV_per_atom": 12, "magnetic_order": "ferromagnetic", "kind_of_order_is_decided_in_this_method": false}, "notes_on_the_results": {"notes": ["With 2% less and more volume (steps of 0.02 in ln V), and the shape and atoms relaxed, in the same magnetic order, the pressure changes by +0.24 and −0.23 GPa, which is a bulk modulus of 11.6 GPa. Each 1% of volume changes a by 0.33% and c by 0.34%.", "The integral of the spin density's size, which is 0.28 μB per atom, changes by −1.91% when squeezed and by +0.45% when stretched. Those make no single slope, as where the spin state changes. The squeezed side alone gives a d ln m/d ln V of 0.95 and the stretched side 0.23, and neither counts as a result.", "Its elastic constants didn't settle whether the structure is mechanically stable, and these results are for it with its symmetry kept.", "The remaining notes are on the crystal's structure and ground state.", "The magnetic order is undecided, since a rougher run with opposed spins, which are slight within the atomic spheres, ended near or below parallel spins and wasn't followed up. DFT often gives a metal weak moments that the real one lacks, so this one's may not be real."]}, "run_times": {"this_property": ["r²SCAN relaxation in a fixed cell, 7 runs (9 atoms, 160 k-points, spin-polarised): from 19 s (1 step) to 69 s (2 steps) on 16 vCPUs, summing to 5.5 min."]}}